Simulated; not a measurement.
{"formula": "C10H4Cl5NO2S", "space_group": "P-1", "property": "electric field gradients and quadrupole couplings", "method": {"name": "r²SCAN+rVV10", "program": "dft", "known_error": "In our tests on 74 crystals, 83 quadrupole couplings of various elements lay typically 10% from the measured ones, and within 25% four times in five, though small ones can be far off."}, "notes": ["The gradients are for atoms at rest. Vzz is the tensor's principal value of largest size. A coupling is the size of eQVzz/h, for the isotope's tabulated quadrupole moment Q (Stone, IAEA, INDC(NDS)-0833, 2021). A site's number counts its element's sites in the structure's order.", "Our tests had no ²H, and no ¹⁴N in a molecule. Where water or a CH₃, NH₃ or NH₄ group turns, a measured coupling is an average, and can be far smaller.", "The remaining notes are on the crystal's structure and ground state.", "In a crystal of molecules, the gap in r²SCAN+rVV10 was typically 35 to 45% narrower than by G₀W₀ in our tests."], "caution": "Some of these results are doubtful; see the notes after them.", "values": {"sites": {"C1": {"Vzz_1e21_V_per_m2": -3.62, "asymmetry": 0.49}, "C2": {"Vzz_1e21_V_per_m2": 2.97, "asymmetry": 0.11}, "C3": {"Vzz_1e21_V_per_m2": -2.39, "asymmetry": 0.3}, "C4": {"Vzz_1e21_V_per_m2": 2.58, "asymmetry": 0.2}, "C5": {"Vzz_1e21_V_per_m2": 2.66, "asymmetry": 0.25}, "C6": {"Vzz_1e21_V_per_m2": 3.02, "asymmetry": 0.14}, "C7": {"Vzz_1e21_V_per_m2": -2.82, "asymmetry": 0.27}, "C8": {"Vzz_1e21_V_per_m2": 2.47, "asymmetry": 0.4}, "C9": {"Vzz_1e21_V_per_m2": 3.24, "asymmetry": 0.19}, "C10": {"Vzz_1e21_V_per_m2": 2.76, "asymmetry": 0.15}, "H1": {"Vzz_1e21_V_per_m2": 2.84, "asymmetry": 0.07, "isotope": "2H", "quadrupole_coupling_size_MHz": 0.196, "highest_NQR_line_MHz": 0.151}, "H2": {"Vzz_1e21_V_per_m2": 2.88, "asymmetry": 0.07, "isotope": "2H", "quadrupole_coupling_size_MHz": 0.199, "highest_NQR_line_MHz": 0.152}, "H3": {"Vzz_1e21_V_per_m2": 2.79, "asymmetry": 0.06, "isotope": "2H", "quadrupole_coupling_size_MHz": 0.193, "highest_NQR_line_MHz": 0.147}, "H4": {"Vzz_1e21_V_per_m2": 2.82, "asymmetry": 0.07, "isotope": "2H", "quadrupole_coupling_size_MHz": 0.195, "highest_NQR_line_MHz": 0.15}, "O1": {"Vzz_1e21_V_per_m2": -20.2, "asymmetry": 0.9, "isotope": "17O", "quadrupole_coupling_size_MHz": 12.5, "highest_NQR_line_MHz": 3.36}, "O2": {"Vzz_1e21_V_per_m2": -21.4, "asymmetry": 0.8, "isotope": "17O", "quadrupole_coupling_size_MHz": 13.2, "highest_NQR_line_MHz": 3.62}, "N": {"Vzz_1e21_V_per_m2": -1.67, "asymmetry": 0.91, "isotope": "14N", "quadrupole_coupling_size_MHz": 0.827, "highest_NQR_line_MHz": 0.809}, "S": {"Vzz_1e21_V_per_m2": 19.7, "asymmetry": 0.92, "isotope": "33S", "quadrupole_coupling_size_MHz": 33.0, "highest_NQR_line_MHz": 18.7}, "Cl1": {"Vzz_1e21_V_per_m2": 35.3, "asymmetry": 0.17, "Vzz_axis": "towards a neighbouring C", "isotope": "35Cl", "quadrupole_coupling_size_MHz": 69.7, "highest_NQR_line_MHz": 35.0}, "Cl2": {"Vzz_1e21_V_per_m2": 37.5, "asymmetry": 0.13, "Vzz_axis": "towards a neighbouring C", "isotope": "35Cl", "quadrupole_coupling_size_MHz": 74.0, "highest_NQR_line_MHz": 37.1}, "Cl3": {"Vzz_1e21_V_per_m2": 37.4, "asymmetry": 0.13, "Vzz_axis": "towards a neighbouring C", "isotope": "35Cl", "quadrupole_coupling_size_MHz": 73.8, "highest_NQR_line_MHz": 37.0}, "Cl4": {"Vzz_1e21_V_per_m2": 37.8, "asymmetry": 0.26, "Vzz_axis": "towards a neighbouring C", "isotope": "35Cl", "quadrupole_coupling_size_MHz": 74.6, "highest_NQR_line_MHz": 37.7}, "Cl5": {"Vzz_1e21_V_per_m2": 37.6, "asymmetry": 0.16, "Vzz_axis": "towards a neighbouring C", "isotope": "35Cl", "quadrupole_coupling_size_MHz": 74.2, "highest_NQR_line_MHz": 37.2}}}, "structure": {"cell": {"a": 6.561, "b": 10.566, "c": 10.671, "alpha": 68.87, "beta": 84.59, "gamma": 79.82}, "sites": [["C", "2i", 0.003, 0.3168, 0.022], ["C", "2i", 0.1052, 0.3371, 0.2227], ["C", "2i", 0.1025, 0.6258, 0.7462], ["C", "2i", 0.1587, 0.3078, 0.1059], ["C", "2i", 0.2043, 0.6431, 0.9494], ["C", "2i", 0.2569, 0.6141, 0.8327], ["C", "2i", 0.2613, 0.7257, 0.49], ["C", "2i", 0.3479, 0.7393, 0.3644], ["C", "2i", 0.4007, 0.0982, 0.7159], ["C", "2i", 0.4188, 0.8649, 0.2723], ["H", "2i", 0.2242, 0.3316, 0.2891], ["H", "2i", 0.3187, 0.2771, 0.0802], ["H", "2i", 0.3209, 0.6345, 0.0187], ["H", "2i", 0.417, 0.581, 0.8089], ["O", "2i", 0.2994, 0.5231, 0.3856], ["O", "2i", 0.4477, 0.6472, 0.202], ["N", "2i", 0.3657, 0.6301, 0.3145], ["S", "2i", 0.1696, 0.5803, 0.6011], ["Cl", "2i", 0.068, 0.2766, 0.8783], ["Cl", "2i", 0.2332, 0.2026, 0.5928], ["Cl", "2i", 0.2535, 0.9682, 0.1468], ["Cl", "2i", 0.2394, 0.867, 0.5359], ["Cl", "2i", 0.3214, 0.9479, 0.8163]], "relaxed_in": "r²SCAN+rVV10", "starting_structure": "a measured one from the Crystallography Open Database"}, "ground_state": {"method": "r²SCAN+rVV10", "program": "dft", "energy_above_hull_meV_per_atom": 410, "magnetic_order": "none"}, "notes_on_the_results": {"notes": ["By Löwdin's projections, Cl2's p orbital along the axis of Vzz holds 1.24 electrons, and the two across it 1.92 each on average; Cl4's p orbital along the axis of Vzz holds 1.23 electrons, and the two across it 1.91 each on average; Cl5's p orbital along the axis of Vzz holds 1.23 electrons, and the two across it 1.92 each on average. These counts move charge from anions to cations, so they compare only between sites with like neighbours, and to about 0.03 electron. In our tests such counts followed large changes of a gradient, but not always those of about 10%.", "Where the asymmetry is near 1, Vzz's sign and axis say little.", "The remaining notes are on the crystal's structure and ground state.", "Its volume ends 7% smaller than in the measured structure from which it began. The calculation leaves out thermal and zero-point expansion."]}, "run_times": {"this_property": ["r²SCAN+rVV10 single point with electric field gradients (46 atoms, 60 k-points): 34 s on 16 vCPUs (Intel Xeon).", "r²SCAN+rVV10 single point (46 atoms, 60 k-points): 50 s on 16 vCPUs (Intel Xeon).", "Together these used 22 vCPU-minutes."]}}